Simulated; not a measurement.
{"formula": "Ca4Ag2O", "space_group": "I4/mmm", "property": "electric field gradients and quadrupole couplings", "method": {"name": "r²SCAN", "program": "dft", "known_error": "In our tests on 74 crystals, 83 quadrupole couplings of various elements lay typically 10% from the measured ones, and within 25% four times in five, though small ones can be far off."}, "notes": ["The gradients are for atoms at rest. Vzz is the tensor's principal value of largest size. A coupling is the size of eQVzz/h, for the isotope's tabulated quadrupole moment Q (Stone, IAEA, INDC(NDS)-0833, 2021). A site's number counts its element's sites in the structure's order."], "caution": "Some of these results are doubtful; see the notes after them.", "structure": {"cell": {"a": 4.652, "c": 15.841}, "sites": [["Ca", "4c", 0, 0.5, 0], ["Ca", "4e", 0, 0, 0.1712], ["Ag", "4e", 0, 0, 0.3626], ["O", "2a", 0, 0, 0]], "relaxed_in": "r²SCAN", "starting_structure": "a calculated one from the Alexandria database"}, "values": {"sites": {"Ca1": {"Vzz_1e21_V_per_m2": -6.25, "asymmetry": 0.09, "isotope": "43Ca", "quadrupole_coupling_size_MHz": 6.17, "highest_NQR_line_MHz": 1.32}, "Ca2": {"Vzz_1e21_V_per_m2": 0.74, "asymmetry": 0.0, "isotope": "43Ca", "quadrupole_coupling_size_MHz": 0.726, "highest_NQR_line_MHz": 0.156}, "Ag": {"Vzz_1e21_V_per_m2": 4.04, "asymmetry": 0.0}, "O": {"Vzz_1e21_V_per_m2": 3.46, "asymmetry": 0.0, "Vzz_axis": "along c", "isotope": "17O", "quadrupole_coupling_size_MHz": 2.14, "highest_NQR_line_MHz": 0.642}}}, "ground_state": {"method": "r²SCAN", "program": "dft", "energy_above_hull_meV_per_atom": 97, "magnetic_order": "none"}, "notes_on_the_results": {"notes": ["By Löwdin's projections, O's p orbital along the axis of Vzz holds 1.66 electrons, and the two across it 1.71 each on average. These counts move charge from anions to cations, so they compare only between sites with like neighbours, and to about 0.03 electron. In our tests an imbalance of under 0.2 electron followed the gradient poorly.", "At Ca1, Ca2 and Ag, a coarser mesh of k-points may change the gradient by up to a quarter, or by 0.04 × 10²¹ V/m² where it is small."]}, "run_times": {"this_property": ["r²SCAN single point with electric field gradients (7 atoms, 2,352 k-points): 11 s on 16 vCPUs (AMD EPYC).", "r²SCAN single point with electric field gradients (7 atoms, 1,125 k-points): 31 s on 4 vCPUs (Intel Xeon).", "r²SCAN single point (7 atoms, 512 k-points): 29 s on 4 vCPUs (Intel Xeon).", "Together these used 6.9 vCPU-minutes."]}}